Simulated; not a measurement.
{"formula": "Fe2VAl", "space_group": "P4/mmm", "property": "optical response and colour of a metal", "method": {"name": "r²SCAN", "program": "dft", "known_error": "In our tests on 21 metals, its reflectance near 633 nm missed the measured one by 4 percentage points in the median, but by 19 to 28 in copper, TiN and AuAl₂, and in an earlier test by 38 in VN."}, "notes": ["The spectrum is that of independent particles, without local fields or spin–orbit coupling. The free electrons' damping isn't calculated, but taken as 0.1 eV. The transitions between bands are smeared by 0.1 eV, and their lifetimes, which would smooth peaks and dips, are left out.", "A reflectance is a flat surface's at normal incidence, and the colour is that of its mirror reflection in daylight. They and ε are means over polarisations. The film is free-standing and has that mean ε, and the sunlight is AM1.5G. The sphere is far smaller than the wavelength, and a value for a range is a mean over photon energy. The dip is the lowest clear local minimum from 390 to 750 nm, and its place is only rough.", "These are the figures of the magnetic order that is given, and can change much with that order. The plasma energy and colour can be far off if the moments are false.", "The lowest plasmon is taken as the first energy at which ε₁ rises through zero with an ε₂ under 2, or under 5 if that zero is sharp. The strongest peak of energy loss can lie far higher. Over 8 eV ε₁ often grazes zero, so the plasmon can be many eV wide, and another zero could have counted. Its energy hasn't been tested against measurement.", "The remaining notes are on the crystal's structure and ground state.", "r²SCAN puts the magnetic metals Cr, Fe and Co too low in energy beside many of their compounds, so one that has been made can seem unstable, most of all where that element is among its competing phases."], "caution": "The crystal's structure or ground state is in some doubt; see the notes after the results.", "values": {"unscreened_plasma_energy_of_free_electrons_eV": 2.11, "least_unscreened_plasma_energy_over_polarisations_eV": 1.66, "polarisation_of_plasmon_and_onset": "across c", "lowest_plasmon_eV": 18.35, "interband_onset_eV": null, "reflectance_percent": {"450 nm": 59, "550 nm": 59, "633 nm": 60, "650 nm": 60}, "permittivity_at_633_nm": {"ε1": 17, "ε2": 39}, "dip_in_reflectance": {"wavelength_nm": 480, "reflectance_percent": 57}, "interband_ε2": {"0.5 eV": 24, "0.75 eV": 14, "1 eV": 17, "1.25 eV": 18, "1.5 eV": 28, "2 eV": 38, "3 eV": 32, "5 eV": 9.7}, "colour_CIELAB": {"L*": 81, "a*": 1, "b*": 0, "C*": 1}, "sunlight_absorbed_by_an_opaque_piece_percent": 43, "daylight_through_a_10_nm_film_percent": 11, "width_of_hyperbolic_range_eV": 0.0, "absorption_of_a_small_sphere_in_water_um2_per_um3": {"400 to 700 nm": 6.8, "700 to 1350 nm": 1.7}, "mean_interband_ε2_from_800_to_2500_nm": 19}, "structure": {"cell": {"a": 2.838, "c": 5.663}, "sites": [["Fe", "2g", 0, 0, 0.2389], ["V", "1c", 0.5, 0.5, 0], ["Al", "1d", 0.5, 0.5, 0.5]], "relaxed_in": "r²SCAN", "starting_structure": "a calculated one from the Open Quantum Materials Database"}, "ground_state": {"method": "r²SCAN", "program": "dft", "energy_above_hull_meV_per_atom": 64, "magnetic_order": "antiferromagnetic", "kind_of_order_is_decided_in_this_method": false}, "notes_on_the_results": {"notes": ["The free electrons' plasma energy is 2.11 eV (2.3 across c and 1.7 along c). The plasmon is given for light polarised across c, where the crystal conducts best. That polarisation's ε₁ first rises through zero at 0.27 eV, but with an ε₂ of 49 that is too damped to count as a plasmon. The lowest zero that is sharp, or has little loss, is the plasmon at 18.35 eV.", "Up to 8 eV, the mean ε₂ of the transitions between bands has local peaks of 41 at 1.8 eV, 37 at 2.8 eV and 8.6 at 6.8 eV. For light polarised across c, the ε₂ of the transitions between bands is already over 1 at 0.3 eV, the lowest energy that is looked at, so no onset is given. A clear window, in which it stays under 1 just above the plasmon, is looked for only where the plasmon lies under 5 eV.", "At 633 nm, depending on the polarisation, it reflects 58% across c and 62% along c, a contrast of 4 points.", "The absorption of a small sphere of it in water has no strong, clear peak between 0.5 and 5 eV, but rises to 53 μm² per μm³ by 5 eV. The sphere's plasmon needs ε₁ near −3.5 and a small ε₂.", "From 6.20 eV to 6.44 eV, ε₁ is negative for one polarisation and positive for another. But to count as hyperbolic it has to be larger in size than ε₂ in both, and no such range is 0.05 eV wide. Within that stretch it comes nearest at 6.28 eV, where ε is 0.32 + 7.2i across c and −2.3 + 5.5i along c.", "The remaining notes are on the crystal's structure and ground state.", "The crystal lies 64 meV per atom above another structure of this formula, one from the Materials Project in space group Fm-3m.", "The magnetic order is undecided, since the lowest states are too close to rank with confidence. DFT often gives a metal weak moments that the real one lacks, so this one's may not be real."]}, "run_times": {"this_property": ["r²SCAN single point with independent-particle optics (8 atoms, 2,304 k-points, 1,152-point k-mesh for the optics, 111 bands, k·p interpolation between the k-points, spin-polarised): 72 s on 16 vCPUs (Intel Xeon)."]}}